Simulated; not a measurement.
{"formula": "SrCaMnF6", "space_group": "P312", "property": "refractive index and optical absorption", "method": {"name": "r²SCAN+U by independent particles, moved to HSE06's gap, without excitons, local fields, phonons or spin–orbit coupling", "program": "dft", "known_error": "We have no test on magnets, and in our tests on 54 other crystals with direct gaps over 1.2 eV, it missed the refractive index measured below the gap by 3% on average."}, "notes": ["In a magnet one shift for all transitions is crude, and those within an ion's own shell, which colour many such crystals, are missing.", "The onsets share the error of HSE06's gap. We have no test on such salts of divalent manganese, and in our tests on ten ionic halides without moments, to which it gave 4 to 6 eV, HSE06 was 1.1 to 2.6 eV narrower than the measured band gap.", "The remaining notes are on the crystal's structure and ground state.", "In our tests on five chlorides and bromides, the gap in r²SCAN with a U was up to 1.5 eV too narrow. We have tested no fluoride, whose gap may be several eV too narrow.", "r²SCAN+U can choose the wrong magnetic order, or give one to a crystal that really has none."], "caution": "The crystal's structure or ground state is in some doubt; see the notes after the results.", "values": {"refractive_index_at_long_wavelengths": 1.45, "electronic_permittivity": 2.1, "refractive_index_at_589_nm": 1.46, "refractive_index_at_589_nm_by_polarisation": {"across c": 1.46, "along c": 1.44}, "birefringence_at_long_wavelengths": 0.027, "birefringence_at_589_nm": 0.027, "abbe_number": 85, "onset_of_direct_absorption_at_1_per_μm_eV": 6.97, "onset_above_band_gap_eV": 1.61, "onset_of_direct_absorption_at_10_per_μm_eV": 8.86, "direct_absorption_at_589_nm_per_μm": 0, "efficiency_of_an_ideal_solar_cell_0.5_μm_thick_by_direct_absorption_percent": 0.0}, "structure": {"cell": {"a": 5.825, "c": 4.772}, "sites": [["Sr", "1a", 0, 0, 0], ["Ca", "1d", "1/3", "2/3", 0.5], ["Mn", "1e", "2/3", "1/3", 0], ["F", "6l", 0.3672, 0.0116, 0.7609]], "relaxed_in": "r²SCAN+U (U = 1.7 eV on Mn)", "starting_structure": "a calculated one from the Alexandria database"}, "ground_state": {"method": "r²SCAN+U", "program": "dft", "energy_above_hull_meV_per_atom": 119, "magnetic_order": "ferromagnetic", "kind_of_order_is_decided_in_this_method": false}, "notes_on_the_results": {"notes": ["Every transition is moved up by 1.14 eV, which makes the least direct gap 5.48 eV, as in HSE06. The band gap in HSE06 is 5.36 eV, and without phonons nothing is absorbed between the two.", "The transition across r²SCAN+U's least direct gap, at Γ, is forbidden or nearly so: its Kane energy 2|p|²/m is under 0.01 eV. The first transition at that point whose mean Kane energy is 1 eV or more lies 2.54 eV higher.", "Direct absorption that is under 1 per μm, but can still matter in a thick piece, begins at the least direct gap of 5.48 eV.", "The polarisations' onsets lie close together: their spread, from where one reaches 1 per μm to where all do, is 0.05 eV.", "Up to 12 eV, the mean ε₂, smoothed by 0.1 eV, has a peak of 1.4 at 10.5 eV.", "The remaining notes are on the crystal's structure and ground state.", "The magnetic order is undecided, since the lowest states are too close to rank with confidence.", "The gap depends on the order: in r²SCAN+U and on the same k-points, another state, with opposed spins and no net moment, has a gap that is 0.24 eV wider."]}, "run_times": {"this_property": ["HSE06 single point with band energies (9 atoms, 4×4×4 k-mesh, bands at 2 k-points, spin-polarised): 52 s on 16 vCPUs (AMD EPYC).", "r²SCAN+U single point with independent-particle optics (9 atoms, 392 k-points, 86 bands, k·p interpolation between the k-points, spin-polarised): 83 s on 4 vCPUs (AMD EPYC).", "r²SCAN+U single point with independent-particle optics (9 atoms, 392 k-points, 1 k-point for the optics, 32 empty bands, spin-polarised): 52 s on 4 vCPUs (AMD EPYC).", "Together these used 23 vCPU-minutes."]}}